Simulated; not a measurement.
{"formula": "Bi2PtIrO8", "space_group": "P2/m", "property": "electric field gradients and quadrupole couplings", "method": {"name": "r²SCAN", "program": "dft", "known_error": "These runs use the DFT code's usual PAW data, as the ground state did."}, "notes": ["Spin–orbit coupling is left out, which can move the gradients at and beside Bi, Pt and Ir. In our tests it moved some heavy elements' by next to nothing, and Bi's in Bi₂Se₃ by over half.", "The gradients are those of the magnetic state, whose order, uneven filling of the orbitals or slight distortion can give a site a gradient or an asymmetry that the structure's symmetry forbids. Where it makes a site's atoms differ, the largest is given. An NQR line leaves out the hyperfine field of that order, which would split it.", "The gradient at Ir depends on how its open d shell is filled, which spin–orbit coupling, left out here, can change. In our tests on four salts of Fe with nearly degenerate d orbitals, the splittings were mostly 1.6 to 3 times too large.", "The remaining notes are on the crystal's structure and ground state.", "Without a U, r²SCAN can turn an insulating oxide or halide with moments into a metal.", "The magnetic orders were compared without spin–orbit coupling, which is strong on Ir, and can change which is lowest.", "r²SCAN can give a metal moments that are too large, or that the real one lacks, and can choose the wrong order."], "caution": "Some of these results are doubtful; see the notes after them.", "values": {"sites": {"Bi": {"Vzz_1e21_V_per_m2": 9.52, "asymmetry": 0.66, "Vzz_axis": "towards a neighbouring O", "isotope": "209Bi", "quadrupole_coupling_size_MHz": 97.1, "highest_NQR_line_MHz": 15.6}, "Pt": {"Vzz_1e21_V_per_m2": null}, "Ir": {"Vzz_1e21_V_per_m2": 12.6, "asymmetry": 0.2, "isotope": "191Ir", "quadrupole_coupling_size_MHz": 248, "highest_NQR_line_MHz": 125}, "O1": {"Vzz_1e21_V_per_m2": -12.5, "asymmetry": 0.68, "isotope": "17O", "quadrupole_coupling_size_MHz": 7.73, "highest_NQR_line_MHz": 2.16}, "O2": {"Vzz_1e21_V_per_m2": -7.49, "asymmetry": 0.58, "isotope": "17O", "quadrupole_coupling_size_MHz": 4.64, "highest_NQR_line_MHz": 1.32}, "O3": {"Vzz_1e21_V_per_m2": -12.8, "asymmetry": 0.5, "isotope": "17O", "quadrupole_coupling_size_MHz": 7.92, "highest_NQR_line_MHz": 2.27}}}, "structure": {"cell": {"a": 4.864, "b": 6.625, "c": 4.934, "beta": 90.96}, "sites": [["Bi", "2i", 0, 0.2484, 0], ["Pt", "1g", 0.5, 0, 0.5], ["Ir", "1h", 0.5, 0.5, 0.5], ["O", "2m", 0.226, 0, 0.1956], ["O", "2n", 0.2472, 0.5, 0.2047], ["O", "4o", 0.3125, 0.2533, 0.6527]], "relaxed_in": "r²SCAN", "starting_structure": "a calculated one from the Alexandria database"}, "ground_state": {"method": "r²SCAN", "program": "dft", "energy_above_hull_meV_per_atom": 124, "magnetic_order": "antiferromagnetic"}, "notes_on_the_results": {"notes": ["The gradients are for atoms at rest. Vzz is the tensor's principal value of largest size. A coupling is the size of eQVzz/h, for the isotope's tabulated quadrupole moment Q (Stone, IAEA, INDC(NDS)-0833, 2021, and for Bi arXiv:2503.19488). A site's number counts its element's sites in the structure's order.", "In 10²¹ V/m², Vzz comes out as −18.1 (asymmetry 0.41) at Pt. That isn't given as a value, since it's what is left of large parts that cancel, on which our codes have disagreed.", "By Löwdin's projections in the DFT code, Bi's p orbital along the axis of Vzz holds 0.53 electrons, and the two across it 0.52 each on average. These counts move charge from anions to cations, so they compare only between sites with like neighbours, and to about 0.03 electron. In our tests an imbalance of under 0.2 electron followed the gradient poorly.", "The gradient at Ir is less sure than the known error says.", "At Ir, O1, O2 and O3, a coarser mesh of k-points may change the gradient by up to a quarter, or by 0.04 × 10²¹ V/m² where it is small."]}, "run_times": {"this_property": ["r²SCAN single point with electric field gradients (24 atoms, 600 k-points, spin-polarised): 1.7 min on 16 vCPUs (Intel Xeon).", "r²SCAN single point with electric field gradients on a coarser k-mesh as a check (24 atoms, 288 k-points, spin-polarised): 3.0 min on 16 vCPUs (Intel Xeon).", "r²SCAN single point (24 atoms, 288 k-points, spin-polarised): 43 s on 16 vCPUs (AMD EPYC).", "Together these used 87 vCPU-minutes."]}}